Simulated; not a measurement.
{"formula": "VRh4Pt2", "space_group": "C2/m", "property": "orbital make-up of the electronic states", "method": {"name": "r²SCAN, with Löwdin's projections of the states", "program": "our DFT code", "known_error": "In our tests on 61 crystals, our DFT code and VASP agreed within 0.05 eV on a centre and 1 point on a share nine times in ten, but another choice of orbitals often changes a share by 10 to 60% of itself, and typically moves a centre by 0.1 eV, or by 0.3 for an early metal's d and 0.7 for a metal's p."}, "notes": ["Our DFT code projects the states on free atoms' orbitals, made orthogonal by Löwdin's method, and our own script averages over energy, so counts and shares are approximate.", "A shell's centre is the mean energy of the middle 80% of its filled states, over all its element's atoms, and its marks are the means around their 10% and 90% points. Its count includes its share of the bonds, so a formally empty shell has one too.", "Energies are from the Fermi level, and states are counted down to −12 eV, or −17 for V 3d. A shell may have gaps between its marks, so its centre is a mean and needn't be a level. Weight in a distant band can pull a mark far out, and the centre too.", "Densities of states are of both spins, and are converged to about 5%, except beside narrow peaks and in dips. Those at the Fermi level are averaged over about 0.1 eV, so beside a steep edge they take in its tail.", "The rest of the states lies in shells that aren't named, such as most elements' outer s, or in no orbital, as between the atoms. Most metals' empty p shells aren't projected on, so their neighbours' counts and shares take in part of that weight.", "These states are calculated without spin–orbit coupling, which would split Pt 5d."], "structure": {"cell": {"a": 8.574, "b": 3.83, "c": 6.029, "beta": 97.96}, "sites": [["V", "2a", 0, 0, 0], ["Rh", "4i", 0.1409, 0, 0.4178], ["Rh", "4i", 0.4329, 0, 0.2887], ["Pt", "4i", 0.2884, 0, 0.8609]], "relaxed_in": "r²SCAN", "starting_structure": "a calculated one from the Alexandria database"}, "values": {"filled_shells": {"V 3d": {"electrons_per_atom": 3.7, "centre_eV": -2.39, "lower_mark_eV": -5.6, "upper_mark_eV": -0.4}, "Rh 4d": {"electrons_per_atom": 8.2, "centre_eV": -2.95, "lower_mark_eV": -5.6, "upper_mark_eV": -0.7}, "Pt 5d": {"electrons_per_atom": 8.8, "centre_eV": -4.15, "lower_mark_eV": -6.1, "upper_mark_eV": -1.3}}, "states_at_the_fermi_level_per_eV_per_atom": 0.89, "mean_states_per_eV_per_atom_in_ranges_from_the_fermi_level": {"−1.5 to 0 eV": 1.12, "−0.3 to 0 eV": 1.03, "0 to 0.3 eV": 0.99, "0 to 1.5 eV": 1.17}, "shares_at_the_fermi_level_percent": {"Rh 4d": 63, "Pt 5d": 16, "V 3d": 14, "the rest": 7}, "states_at_the_fermi_level_per_eV_per_atom_of_its_element": {"V 3d": 0.86, "Rh 4d": 0.99, "Pt 5d": 0.5}}, "ground_state": {"method": "r²SCAN", "program": "our DFT code", "energy_above_hull_meV_per_atom": 39, "magnetic_order": "none"}, "notes_on_the_results": {"notes": ["Within 1.5 eV of the Fermi level the density of states, per eV and atom and averaged over about 0.1 eV, is highest (1.41) at the lower end of that range. Within 1.5 eV of the Fermi level it is lowest (0.89) at the Fermi level."]}, "run_times": {"this_property": ["Our DFT code, r²SCAN single point with density of states (7 atoms, 600 k-points, 3,971-point k-mesh for the density of states): 33 s on 16 vCPUs (AMD EPYC)."]}}